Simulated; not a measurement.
{"formula": "CaFe2Ge2", "space_group": "C2/m", "property": "plasma frequency and Fermi velocity", "method": {"name": "r²SCAN", "program": "The DFT code and BoltzTraP2 26.3.1", "known_error": "In our tests on 28 metals, its plasma frequencies missed the measured ones by 13% in the median and were mostly too high, most of all in the magnets Fe and FeSn, at 1.7 and 2.6 times the measured."}, "notes": ["BoltzTraP2 interpolated the bands from 409 irreducible k-points. The sums over the Fermi surface are at 300 K, without spin–orbit coupling. The plasma frequency is Drude's, unscreened. All electrons are taken to have one mean free path λ, which isn't calculated. Correlations that make electrons heavier are left out.", "These are the figures of the magnetic order that is given, and can change much with that order.", "The remaining notes are on the crystal's structure and ground state.", "r²SCAN puts the magnetic metals Cr, Fe and Co too low in energy beside many of their compounds, so one that has been made can seem unstable, most of all where that element is among its competing phases.", "A non-collinear magnetic order, of which none was calculated, may be lower.", "r²SCAN can give a metal moments that are too large, or that the real one lacks, and can choose the wrong order."], "caution": "The crystal's structure or ground state is in some doubt; see the notes after the results.", "structure": {"cell": {"a": 11.473, "b": 3.95, "c": 3.989, "beta": 108.41}, "sites": [["Ca", "2a", 0, 0, 0], ["Fe", "4i", 0.2499, 0, 0.7776], ["Ge", "4i", 0.3804, 0, 0.3991]], "relaxed_in": "r²SCAN", "starting_structure": "a calculated one from the Open Quantum Materials Database"}, "values": {"plasma_frequency_eV": 2.02, "rms_fermi_velocity_1e5_m_per_s": 2.82, "resistivity_times_mean_free_path_1e-16_ohm_m2": 35.7, "lowest_plasma_frequency_eV": 1.47, "highest_plasma_frequency_eV": 2.3, "resistivity_times_mean_free_path_along_best_axis_1e-16_ohm_m2": 28.8, "resistivity_times_mean_free_path_along_worst_axis_1e-16_ohm_m2": 64.0}, "ground_state": {"method": "r²SCAN", "program": "dft", "energy_above_hull_meV_per_atom": 48, "magnetic_order": "antiferromagnetic"}, "notes_on_the_results": {"notes": ["The plasma frequency is 2.30 eV along b, 2.18 at 27° from [10−1] and 1.47 at 26° from [101], with a root mean square of 2.02. On their own k-mesh, these sums have 0.34 states per eV and atom at the Fermi level.", "The resistivity times λ is 28.8 × 10⁻¹⁶ Ω m² along b, 29.7 at 25° from [10−1] and 64.0 at 28° from [101], with a harmonic mean of 35.7.", "The remaining notes are on the crystal's structure and ground state.", "The crystal's relaxation began in space group I4/mmm with 5 atoms in the primitive cell, and didn't keep that symmetry.", "Against the structure on which the magnetic orders were first compared, the lowest one's relaxation strains the crystal by up to 2.3% and shifts atoms by up to 0.11 Å."]}, "run_times": {"this_property": ["r²SCAN single point with band energies, 3 runs (10 atoms, 800 k-points, spin-polarised): from 47 s (bands at 134 k-points) to 97 s (bands at 409 k-points) on 16 vCPUs (Intel Xeon), summing to 3.4 min.", "BoltzTraP2, band interpolation and Boltzmann transport, 2 runs (10 atoms, 10 bands): 2 s (134 irreducible k-points) and 3 s (409 irreducible k-points) on 4 vCPUs (AMD EPYC).", "Together these used 55 vCPU-minutes."]}}